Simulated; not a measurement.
{"formula": "BiZnF5", "space_group": "C2/c", "property": "Bader charges", "method": {"name": "r²SCAN, with Bader's analysis of the density", "program": "our DFT code", "known_error": "In our tests on over 100 crystals, our DFT code's and VASP's mean charges of an element differed by 0.01 e in the median, and by about 0.3 e at most, in perchlorates, where our DFT code's match a calculation with all the electrons."}, "notes": ["A Bader charge is not an oxidation state: in a salt it's usually smaller, and in an alloy it also counts how the atoms share the space.", "Our own script averages the atoms' charges, and gives any maximum of the density on a bond between two like atoms of a non-metal or metalloid to those atoms.", "The values leave out spin–orbit coupling.", "The remaining notes are on the crystal's structure and ground state.", "Without spin–orbit coupling, the gap in r²SCAN of a compound of Pb, Bi or Po can be far wider than the real one, as it is in PbTe and Bi₂Te₃.", "With spin–orbit coupling a gap in r²SCAN is usually too narrow, so it needn't be nearer the real one than the gap without."], "caution": "The crystal's structure or ground state is in some doubt; see the notes after the results.", "structure": {"cell": {"a": 9.16, "b": 6.74, "c": 7.724, "beta": 114.88}, "sites": [["Bi", "4e", 0, 0.4465, 0.25], ["Zn", "4a", 0, 0, 0], ["F", "4e", 0, 0.0918, 0.25], ["F", "8f", 0.0033, 0.3071, 0.9582], ["F", "8f", 0.2357, 0.0091, 0.6194]], "relaxed_in": "r²SCAN", "starting_structure": "a calculated one from the Alexandria database"}, "values": {"mean_charges_e": {"Bi": 2.3, "Zn": 1.54, "F": -0.77}, "mean_basin_volumes_Å3": {"Bi": 17.1, "Zn": 8.7, "F": 16.1}}, "ground_state": {"method": "r²SCAN", "program": "our DFT code", "energy_above_hull_meV_per_atom": 61, "magnetic_order": "none"}, "notes_on_the_results": {"notes": ["The remaining notes are on the crystal's structure and ground state.", "Learned potentials relaxed some other structures of this formula and put them higher, and DFT didn't calculate them, so one may still be lower."]}, "run_times": {"this_property": ["Our DFT code, r²SCAN single point with Bader charges (14 atoms, 192 k-points): 23 s on 4 vCPUs (AMD EPYC)."]}}